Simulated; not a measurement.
{"formula": "OsBr2Cl6", "space_group": "P2_1/c", "property": "effective masses", "method": {"name": "r²SCAN+rVV10 without spin–orbit coupling or phonons, as the bare bands' conductivity masses, averaged over each edge's carriers at 300 K", "program": "The DFT code and BoltzTraP2 26.3.1"}, "notes": ["The layers lie in the bc plane.", "A carrier's mass is the harmonic mean over directions.", "The distance to the next band is the least at one k-point, among the states within 0.1 eV of the edge.", "Spin–orbit coupling on its heavy atoms can change the masses markedly.", "The moments are held in their order, which a real crystal may have lost at 300 K. Another order, even of nearly the same energy, can halve or double a heavy mass.", "Values are capped at 50 mₑ. A heavier mass is only rough, and the interpolation's noise can make it far too light.", "The remaining notes are on the crystal's structure and ground state.", "Without a U, the gap in r²SCAN+rVV10 of a compound with moments on an open d shell can be several times too narrow.", "With spin–orbit coupling a gap in r²SCAN+rVV10 is usually too narrow, so it needn't be nearer the real one than the gap without.", "The magnetic orders were compared without spin–orbit coupling, which is strong on Os, and can change which is lowest.", "r²SCAN+rVV10 can choose the wrong magnetic order, or give one to a crystal that really has none."], "caution": "Some of these results are doubtful; see the notes after them.", "values": {"electron_mass_mₑ": 5.9, "electron_masses_by_direction_mₑ": {"along c": 3.2, "along b": 5.1, "normal to the bc plane": "over 50"}, "electron_mass_within_layers_mₑ": 3.9, "electron_density_of_states_mass_mₑ": 5.8, "effective_density_of_conduction_states_at_300_K_per_cm3": 3.5e+20, "distance_to_the_next_conduction_band_of_its_spin_eV": 0.03, "hole_mass_mₑ": 1.4, "hole_masses_by_direction_mₑ": {"along c": 0.87, "along b": 1.1, "normal to the bc plane": "over 50"}, "hole_mass_within_layers_mₑ": 0.95, "hole_density_of_states_mass_mₑ": 2.2, "effective_density_of_valence_states_at_300_K_per_cm3": 7.9e+19, "distance_to_the_next_valence_band_of_its_spin_eV": 0.23}, "structure": {"cell": {"a": 8.017, "b": 8.474, "c": 10.085, "beta": 133.41}, "sites": [["Os", "2a", 0, 0, 0], ["Br", "4e", 0.187, 0.0807, 0.4652], ["Cl", "4e", 0.2037, 0.6073, 0.7904], ["Cl", "4e", 0.166, 0.2444, 0.142], ["Cl", "4e", 0.3019, 0.5513, 0.5284]], "relaxed_in": "r²SCAN+rVV10", "starting_structure": "a calculated one from the Alexandria database"}, "ground_state": {"method": "r²SCAN+rVV10", "program": "dft", "energy_above_hull_meV_per_atom": 52, "magnetic_order": "antiferromagnetic"}, "notes_on_the_results": {"notes": ["Electrons: 3.20 mₑ along c, 5.10 along b and over 990 normal to the bc plane, with a harmonic mean of 5.88. Within the layers the mass runs from 3.20 mₑ along c to 5.10 along b, with a harmonic mean of 3.93. Their density-of-states mass, with all bands and valleys, is 5.79 mₑ. At the edge's own wavevector, the next band of its spin lies 0.24 eV higher. Among the states within 0.1 eV of the edge, that vertical distance falls to about 0.03 eV.", "Holes: 0.87 mₑ along c, 1.06 along b and 780 normal to the bc plane, with a harmonic mean of 1.43. Within the layers the mass runs from 0.87 mₑ along c to 1.06 along b, with a harmonic mean of 0.95. Their density-of-states mass, with all bands and valleys, is 2.15 mₑ. At the edge's own wavevector, the next band of its spin lies 0.34 eV lower. Among the states within 0.1 eV of the edge, that vertical distance falls to about 0.23 eV.", "The gap of these bands, 0.68 eV, is well under HSE06's, 1.55, so their edges may be other states than the real ones, or have other shapes.", "The magnetic cell is twice as large as the crystal's primitive cell. That folds the bands, so the next band can be the same one, brought from another wavevector.", "The remaining notes are on the crystal's structure and ground state.", "The crystal's relaxation moved far from the starting structure.", "Started from a learned potential's guess instead, DFT relaxes the crystal into another form, with space group P2_1/c and 26.76 Å³ per atom, which is 11 meV per atom lower, and which the energy above the hull doesn't count.", "The ground state's band edges weren't searched for again with spin–orbit coupling, so its gap with that may be too wide."], "on_the_method": {"known_error": "We have no test on magnets or on bands as narrow as its electrons', whose masses depend strongly on the functional, and whose real carriers often hop as small polarons."}}, "run_times": {"this_property": ["r²SCAN+rVV10 single point with band energies, 8 runs (36 atoms, 48 k-points, spin-polarised): from 32 s (bands at 1 k-point) to 6.2 min (bands at 160 k-points) on 16 vCPUs (Intel Xeon), summing to 30 min.", "BoltzTraP2, band interpolation and Boltzmann transport (36 atoms, 16 bands, 406 irreducible k-points): 3 s on 4 vCPUs (Intel Xeon).", "Together these used 8.1 vCPU-hours."]}}